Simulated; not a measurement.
{"formula": "ThAu2In", "space_group": "Fm-3m", "property": "orbital make-up of the electronic states", "method": {"name": "r²SCAN, with Löwdin's projections of the states", "program": "our DFT code", "known_error": "In our tests on 61 crystals, our DFT code and VASP agreed within 0.05 eV on a centre and 1 point on a share nine times in ten, but another choice of orbitals often changes a share by 10 to 60% of itself, and typically moves a centre by 0.1 eV, or by 0.3 for an early metal's d and 0.7 for a metal's p."}, "notes": ["Our DFT code projects the states on free atoms' orbitals, made orthogonal by Löwdin's method, and our own script averages over energy, so counts and shares are approximate.", "A shell's centre is the mean energy of the middle 80% of its filled states, over all its element's atoms, and its marks are the means around their 10% and 90% points. Its count includes its share of the bonds, so a formally empty shell has one too.", "Energies are from the Fermi level, and states are counted down to −12 eV, or −17 for Th 6d, In 5s and In 5p. A shell may have gaps between its marks, so its centre is a mean and needn't be a level. Weight in a distant band can pull a mark far out, and the centre too.", "Densities of states are of both spins, and are converged to about 5%, except beside narrow peaks and in dips. Those at the Fermi level are averaged over about 0.1 eV, so beside a steep edge they take in its tail.", "The rest of the states lies in shells that aren't named, such as most elements' outer s, or in no orbital, as between the atoms. Most metals' empty p shells aren't projected on, so their neighbours' counts and shares take in part of that weight.", "The d shell of Th is wide enough to take in part of the neighbours' states, so its weight in the filled states and at the Fermi level can be too high.", "The f shell of Th is empty in the free atom, so its count is mixed in from other states, and its weight in the filled states and at the Fermi level depends much on the projection."], "structure": {"cell": {"a": 7.145}, "sites": [["Th", "4a", 0, 0, 0], ["Au", "8c", 0.25, 0.25, 0.25], ["In", "4b", 0.5, 0.5, 0.5]], "relaxed_in": "r²SCAN", "starting_structure": "a measured one from the Crystallography Open Database"}, "values": {"filled_shells": {"Th 6d": {"electrons_per_atom": 2.9, "centre_eV": -3.27, "lower_mark_eV": -6.5, "upper_mark_eV": -0.6}, "Th 5f": {"electrons_per_atom": 0.6, "centre_eV": -2.41, "lower_mark_eV": -5.4, "upper_mark_eV": -0.2}, "Au 5d": {"electrons_per_atom": 9.5, "centre_eV": -5.04, "lower_mark_eV": -5.9, "upper_mark_eV": -3.9}, "In 5s": {"electrons_per_atom": 1.3, "centre_eV": -5.69, "lower_mark_eV": -7.9, "upper_mark_eV": -1.9}, "In 5p": {"electrons_per_atom": 2.3, "centre_eV": -2.87, "lower_mark_eV": -6.1, "upper_mark_eV": -0.5}}, "states_at_the_fermi_level_per_eV_per_atom": 0.48, "mean_states_per_eV_per_atom_in_ranges_from_the_fermi_level": {"−1.5 to 0 eV": 0.49, "−0.3 to 0 eV": 0.41, "0 to 0.3 eV": 0.5, "0 to 1.5 eV": 0.54}, "shares_at_the_fermi_level_percent": {"Th 6d": 26, "In 5p": 26, "Th 5f": 21, "Au 5d": 7, "In 5s": 4, "the rest": 16}, "states_at_the_fermi_level_per_eV_per_atom_of_its_element": {"Th 6d": 0.5, "Th 5f": 0.4, "Au 5d": 0.065, "In 5s": 0.08, "In 5p": 0.49}}, "ground_state": {"method": "r²SCAN", "program": "our DFT code", "energy_above_hull_meV_per_atom": 0, "magnetic_order": "none"}, "notes_on_the_results": {"notes": ["Within 1.5 eV of the Fermi level the density of states, per eV and atom and averaged over about 0.1 eV, is highest (0.77) at +0.95 eV. Within 1.5 eV of the Fermi level it is lowest (0.26) at the lower end of that range.", "These states are calculated without spin–orbit coupling, which would split Au 5d, In 5p, Th 5f and Th 6d."]}, "run_times": {"this_property": ["Our DFT code, r²SCAN single point with density of states (4 atoms, 9×9×9 k-mesh, 16×16×16 k-mesh for the density of states): 26 s on 4 vCPUs (Intel Xeon)."]}}